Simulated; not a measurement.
{"title": "HCl adding across the Hf–O back bond of (*O)₃HfF, on α-cristobalite SiO₂(101) with 4.9 single silanols per nm²", "sort": "addition across a back bond", "process": "chemical etching, by neutral molecules or atoms in a vacuum, with no ions, light or solvent", "equation": "(*O)₃HfF + HCl(g) → (*O)₂HfClF···*OH", "notation": "A star marks an atom that is bound to the rest of the solid, a dot a dangling bond, and (g) one molecule or atom in the gas.", "surface": "α-cristobalite SiO₂(101) with 4.9 single silanols per nm². Hf took the place of the reacting Si atom. On the reacting Hf atom, F took the place of OH.", "molecules": ["HCl, hydrogen chloride"], "series": [{"series": "A molecule breaks one of a surface atom's bonds (the proton's relay: none; the surface: α-cristobalite SiO₂(101) with 4.9 single silanols per nm²; the site: 1; the bond: to *O (a back bond); the atom's end groups: F; the atom's bonds to the solid: 3; the reacting element: Hf)", "what_changes": "the etchant", "here": "HCl"}, {"series": "A molecule breaks one of a surface atom's bonds (the etchant: HCl; the proton's relay: none; the surface: α-cristobalite SiO₂(101) with 4.9 single silanols per nm²; the site: 1; the bond: to *O (a back bond); the atom's end groups: F; the atom's bonds to the solid: 3)", "what_changes": "the reacting element", "here": "Hf"}, {"series": "A molecule breaks one of a surface atom's bonds (the etchant: HCl; the proton's relay: none; the surface: α-cristobalite SiO₂(101) with 4.9 single silanols per nm²; the site: 1; the atom's end groups at first: F; the reacting element: Hf; the kind of bond: one to the solid; the earlier steps' gas: HF)", "what_changes": "the number of earlier steps on that atom", "here": "0, (*O)₃HfF, bond to *O (a back bond)"}], "method": {"slab": "The slab was cut from the bulk crystal, with two sheets of tetrahedra. Its lowest layers are held at the bulk's places, and their cut bonds are capped with H. Its top was annealed with the learned potential PET-MAD-S 1.6, and r²SCAN+rVV10 then chose among several forms. For this record DFT relaxed all but the 40 held atoms of the slab's 111 (HfSi₃₁H₁₅O₆₃F), in a periodic cell of 12.86 by 12.86 Å at 99° (1.63 nm²) that is 22.5 Å high. The cell's sides and the held atoms' places were set beforehand, with our DFT code, another plane-wave PAW code.", "dft": "Plane-wave PAW DFT in VASP 6.6.1, with a cutoff of 500 eV, the Γ point alone, Gaussian smearing of 0.01 eV and a dipole correction. Each gas is one molecule in a box, at the same cutoff. The PAW datasets are VASP's Cl_h, F_GW_new, H_GW, Hf_sv_GW, O_GW_new and Si, whose projectors are applied in real space on slabs. Structures were converged on r²SCAN+rVV10's own forces, to 0.03 eV/Å unless a doubt says otherwise, by our optimiser, in which a learned potential only chooses the next point. A few later relaxations took BFGS steps instead. Each energy is then a single point from a fresh start, with its total moment held at a whole number. Where a closed shell on a slab had orbitals that polarise easily, or a narrow gap, a start with opposed moments was tried too, and a triplet if that won, if the gap was narrow or, in r²SCAN+rVV10, if one atom had filled and empty levels close together. A molecule with a small gap was tried at other total moments. Other methods began from r²SCAN+rVV10's moments, and on a slab kept an open shell's total. The lowest state is given, and that search can miss a lower one. The values in HSE06-D3(BJ), rev-vdW-DF2 and RPBE are such single points on r²SCAN+rVV10's structures, and not those methods' own minima or saddles. RPBE has no dispersion term, so can put a state that dispersion binds, as it does a large adsorbed molecule, far too high. Short launches in RPBE start each run, seed its spins, and print the charges of r²SCAN+rVV10's orbitals, which they then hold still. Their energies and forces, of which VASP can warn, aren't used. HSE06's exact exchange is on VASP's coarser grid (PRECFOCK = Fast), which by an estimate puts about 1% of such cases off by 0.02 to 0.05 eV, or over 10% of a small value.", "search": "Paths were searched with the potential PET-MAD (PET-MAD-S 1.6, learned from r²SCAN without spin), with D3(BJ) added. From 3 choices of reacting atoms it relaxed 168 poses with the bonds half made, tried to climb from 18 of them to saddles, and drove the bonds from 16 other starts, and found 31 paths, repeats included. 6 of the lowest paths were then tried in DFT. The record gives one that runs downhill from the gas if there is one, and otherwise the lowest, preferring those without side reactions. Each saddle has a negative curvature in DFT, and was followed down on both sides. A lower path, or another reaction altogether, may exist. Any barrier between the gas and the path's start wasn't searched for in DFT. Beside those counts, a second search from 29 new starts, with another learned potential, offered DFT two further paths. The path that is given came from it. The lowest product was also sought by a second search, from new starts. Adsorbed forms were then sought again, by 114 relaxations on PET-MAD, this time also keeping those in which a proton passes to a base. DFT relaxed none of the new forms.", "clusters": "A value “on a cluster” is the slab's in HSE06-D3(BJ), plus the named method's less HSE06-D3(BJ)'s on H6ClFHfO3Si, which is cut from each structure around the reacting atoms, with H on its 5 cut bonds. A gas is its own cluster. Those runs are PySCF's, all-electron and scalar-relativistic (X2C), with density fitting and no counterpoise correction. The functionals are in x2c-TZVPPall with added diffuse functions, and the VV10 and rVV10 terms are evaluated on densities that were converged without them. Whatever the cluster leaves out, such as most of a molecule's binding by dispersion, stays the hybrid's. As a test of the cut, the change from r²SCAN+rVV10 to HSE06-D3(BJ) in the barrier differs by 0.00 eV between cluster and slab, or 0% of that value. In six steps of deposition, ωB97M-V's values on a cluster lay a mean 0.07 eV (6%) from its values on the whole slab in our DFT code, mostly binding more, and 0.19 eV (25%) for one adsorption.", "zero_point_terms": "They are harmonic, from the vibrations of 8 atoms at and around the reacting bonds, with all the others held. DFT's are from central differences of 0.03 Å, which soften the turning of an X–H, so that a free H₂'s or HF's reads up to about 200i cm⁻¹. "}, "known_errors": ["Where 17 saddles from the same search were set against experiments, mostly for small molecules on silicon and metals, r²SCAN+rVV10's energy from the gas was off by 0.38 eV on average (70% of their mean size), and too low in 16. Against seven measured activation energies of eliminations from silanes, halodisilanes and germanes in the gas, r²SCAN+rVV10 with zero-point terms was off by 0.18 eV on average (8%), and missed our mark on the changes between like reactions (0.28 eV off, or about 100% of their mean size). On those molecules ωB97M-V (7%) and CCSD(T) (5%) met our marks. The highest step of one atom's removal didn't predict the measured activation energies of eight whole etches of Si and SiO₂, and missed our mark. Three of those, all by halogens or their atoms, had a stage for which no path to a stable product was found, and the other five were off by 0.8 eV on average (about 80%). These checks, and any counts of repeated searches, are from calculations in our DFT code, another code. The quickest 26 of 28 steps that were searched afresh in both codes had the same sort of outcome, though in one a search found only a part of the path. Their r²SCAN+rVV10 barriers and other energies differed by a mean 0.018 eV (under 2%), and by at most 0.05 eV but for two reaction energies (0.13 and 0.28 eV), whose searches probably found different products. The other 2 weren't compared.", "In a random 44 steps with a whole barrier, a harder search from another seed moved that by a mean 0.04 eV (3%), and lowered no highest saddle by over 0.05 eV, but in two it found only a barrier 0.3 or 0.5 eV (5 or 48%) higher. Of eight with a partial or stray path, it lowered one by 1.05 eV (75% of those barriers' mean). Of 11 with no barrier, it gave a saddle in one. ", "Energies are electronic ones, extrapolated to no smearing, with no zero-point, thermal or entropy terms and no spin–orbit coupling. They hold for this slab and coverage, and the slab's size wasn't varied for this case.", "A lower adsorbed form may still lie nearby. "], "reacting_bonds": {"mechanism_searched": "The reacting Hf atom gains Cl, and its O gains H. The learned potential found no product in which those two stay apart, so they may keep a dative bond (···).", "site_and_mechanism": "directly", "bonds_to_form": ["Hf81–Cl112", "O85–H113"], "bonds_to_break": ["Cl112–H113"], "bonds_free_to_break_or_stay": ["Hf81–O85"]}, "outcome": "One saddle was found on the path.", "values": [{"quantity": "barrier", "definition": "The energy of the saddle less that of the adsorbed complex. The path itself starts 0.14 eV above the latter, and no barrier between those two was calculated.", "eV": {"r²SCAN+rVV10": 0.23, "HSE06-D3(BJ)": 0.27, "rev-vdW-DF2": 0.23, "RPBE": 0.27, "ωB97M-V on a cluster": 0.36}, "agreement": "The slab's 3 methods with dispersion span 0.04 eV, or 17% of r²SCAN+rVV10's value.", "zero_point_term_to_add_eV": {"r²SCAN+rVV10": -0.04}}, {"quantity": "saddle's energy from the gas", "definition": "The energy of the saddle less that of the reactants apart. It's negative where the saddle lies below the gas's level.", "eV": {"r²SCAN+rVV10": -0.28, "HSE06-D3(BJ)": -0.17, "rev-vdW-DF2": -0.2, "RPBE": 0.28, "ωB97M-V on a cluster": -0.13}, "agreement": "The slab's 3 methods with dispersion agree on the sign, and span 0.11 eV, or 39% of r²SCAN+rVV10's value. RPBE, without dispersion, has the opposite sign to r²SCAN+rVV10.", "zero_point_term_to_add_eV": {"r²SCAN+rVV10": 0.02}}, {"quantity": "reverse barrier", "definition": "The energy of the saddle less that of the path's end.", "eV": {"r²SCAN+rVV10": 0.48, "HSE06-D3(BJ)": 0.51, "rev-vdW-DF2": 0.39, "RPBE": 0.42, "ωB97M-V on a cluster": 0.56}, "agreement": "The slab's 3 methods with dispersion span 0.12 eV, or 25% of r²SCAN+rVV10's value.", "zero_point_term_to_add_eV": {"r²SCAN+rVV10": -0.13}}, {"quantity": "adsorption energy", "definition": "The energy of the adsorbed complex less that of the reactants apart. It's negative where the gas binds, before it reacts. Only places near the reacting sites were searched.", "eV": {"r²SCAN+rVV10": -0.51, "HSE06-D3(BJ)": -0.44, "rev-vdW-DF2": -0.43, "RPBE": 0.01, "ωB97M-V on a cluster": -0.49}, "agreement": "The slab's 3 methods with dispersion agree on the sign, and span 0.08 eV, or 16% of r²SCAN+rVV10's value.", "zero_point_term_to_add_eV": {"r²SCAN+rVV10": 0.06}}, {"quantity": "reaction energy", "definition": "The energy of the path's end less that of the reactants apart. It's negative where the step releases energy. The product is the minimum in which this path ends, and may not be the lowest.", "eV": {"r²SCAN+rVV10": -0.76, "HSE06-D3(BJ)": -0.68, "rev-vdW-DF2": -0.59, "RPBE": -0.14, "ωB97M-V on a cluster": -0.69}, "agreement": "The slab's 3 methods with dispersion agree on the sign, and span 0.17 eV, or 22% of r²SCAN+rVV10's value. RPBE, without dispersion, has the same sign as r²SCAN+rVV10.", "zero_point_term_to_add_eV": {"r²SCAN+rVV10": 0.15}}, {"quantity": "reaction energy to the lowest product found", "definition": "The same equation's energy, to the lowest product found, which was built from another form of it by exchanging the places of unlike groups on one or two atoms, and relaxed by DFT. No path to that product was calculated. This case's series take this value. Its route or site: directly. In it O57 is bonded to H113, Si53 and Hf81; Hf81 is bonded to O78, O85, F111, O57 and Cl112; Cl112 is bonded to Hf81; H113 is bonded to O57.", "eV": {"r²SCAN+rVV10": -1.25, "HSE06-D3(BJ)": -1.17, "rev-vdW-DF2": -1.08, "RPBE": -0.68}, "agreement": "The slab's 3 methods with dispersion agree on the sign, and span 0.17 eV, or 14% of r²SCAN+rVV10's value. RPBE, without dispersion, has the same sign as r²SCAN+rVV10."}], "rate_constants": {"about": "log₁₀ of rates in s⁻¹ over one saddle at one site, by harmonic transition-state theory. Each takes its method's energies, and r²SCAN+rVV10's quantum vibrations of the atoms that the zero-point terms cover, with those under 50 cm⁻¹ raised to that. The spread is that of the methods with dispersion. It isn't the whole error, since tunnelling, other paths, anharmonic motion and the other atoms' entropy are left out. None is given where a barrier is too low for the theory, or from a molecule that the method binds by under 3kT. They haven't been checked against measurements, and aren't rates of growth or etching.", "tables": [{"of": "From the gas over the saddle. It's for a free site and an ideal gas at 1 Torr, and holds while adsorbed molecules mostly desorb again. None is given where they would mostly fill the site.", "rates": [{"celsius": 25, "log10_per_second": {"r²SCAN+rVV10": null, "HSE06-D3(BJ)": null, "rev-vdW-DF2": null, "RPBE": -2.5, "ωB97M-V on a cluster": 4.4}}, {"celsius": 250, "log10_per_second": {"r²SCAN+rVV10": null, "HSE06-D3(BJ)": 4.0, "rev-vdW-DF2": 4.2, "RPBE": -0.4, "ωB97M-V on a cluster": 3.5}}, {"celsius": 600, "log10_per_second": {"r²SCAN+rVV10": 4.0, "HSE06-D3(BJ)": 3.4, "rev-vdW-DF2": 3.5, "RPBE": 0.8, "ωB97M-V on a cluster": 3.1}, "spread_in_decades": 0.9}]}, {"of": "From the adsorbed complex over the saddle. The molecule can desorb instead, so this doesn't rank gases by how readily they react.", "rates": [{"celsius": 25, "log10_per_second": {"r²SCAN+rVV10": 8.9, "HSE06-D3(BJ)": 8.3, "rev-vdW-DF2": 8.8, "RPBE": null, "ωB97M-V on a cluster": 6.7}, "spread_in_decades": 2.2}, {"celsius": 250, "log10_per_second": {"r²SCAN+rVV10": 10.3, "HSE06-D3(BJ)": 9.9, "rev-vdW-DF2": 10.2, "RPBE": null, "ωB97M-V on a cluster": 9.0}, "spread_in_decades": 1.3}, {"celsius": 600, "log10_per_second": {"r²SCAN+rVV10": 11.0, "HSE06-D3(BJ)": 10.7, "rev-vdW-DF2": 10.9, "RPBE": null, "ωB97M-V on a cluster": 10.2}, "spread_in_decades": 0.8}]}, {"of": "Backwards from the path's end over the saddle.", "rates": [{"celsius": 25, "log10_per_second": {"r²SCAN+rVV10": 6.8, "HSE06-D3(BJ)": 6.3, "rev-vdW-DF2": 8.2, "RPBE": 7.7, "ωB97M-V on a cluster": 5.4}, "spread_in_decades": 2.8}, {"celsius": 250, "log10_per_second": {"r²SCAN+rVV10": 9.4, "HSE06-D3(BJ)": 9.2, "rev-vdW-DF2": 10.3, "RPBE": 9.9, "ωB97M-V on a cluster": 8.6}, "spread_in_decades": 1.7}, {"celsius": 600, "log10_per_second": {"r²SCAN+rVV10": 10.9, "HSE06-D3(BJ)": 10.7, "rev-vdW-DF2": 11.4, "RPBE": 11.2, "ωB97M-V on a cluster": 10.4}, "spread_in_decades": 1.0}]}]}, "states": {"about": "All of these are r²SCAN+rVV10's, unless a key names another method. An atom's number is its place in the cell, and a bonded neighbour is any atom within about 1.3 times the sum of the covalent radii, which at a saddle can be a mere contact. Energies count from the surface before the step, with any arriving gas far away. An imaginary wavenumber is from DFT's curvature along a direction that the optimiser's model gave, so its size is roughly a lower limit. Stiff vibrations are the harmonic ones above 1300 cm⁻¹, of the atoms around the reacting bonds alone. A slab's gap and edges are those of the whole thin slab at its k-points, surface states and underside included, so they aren't the material's own. Where a molecule has no bound empty level, its LUMO is a state of its box. The dipole is the whole cell's, and is positive where its positive end is on top. Bader's charges are from VASP's smooth valence density, in basins that critic2 found, and in tests lay up to 0.23 e from those of our DFT code (about 6% of Si's, and 10% of H's). ", "in_order": [{"state": "the surface before the step", "is": "a minimum", "lengths_Å": {"Hf81–O85": 1.93}, "bonded_neighbours_Å": {"Hf81": "F111 1.91, O85 1.93, O57 1.93, O78 1.94", "O85": "Si61 1.61, Hf81 1.93"}, "bader_charges_e": {"Hf81": 2.63, "O85": -1.44}, "gap_eV": {"r²SCAN+rVV10": 6.64, "HSE06-D3(BJ)": 7.66}, "band_edges_from_the_vacuum_eV": {"r²SCAN+rVV10": {"highest_filled": -8.24, "lowest_empty": -1.61}, "HSE06-D3(BJ)": {"highest_filled": -9.11, "lowest_empty": -1.45}}, "dipole_e_Å": -0.04, "angles_deg": {"Hf81–O85–Si61": 143}}, {"state": "the arriving gas", "is": "a molecule of HCl", "lengths_Å": {"Cl112–H113": 1.28}, "stiff_vibrations_per_cm": [2979], "bonded_neighbours_Å": {"Cl112": "H113 1.28", "H113": "Cl112 1.28"}, "bader_charges_e": {"Cl112": -0.3, "H113": 0.3}, "homo_lumo_gap_eV": {"r²SCAN+rVV10": 7.79, "HSE06-D3(BJ)": 8.3}}, {"state": "the adsorbed complex", "is": "a minimum off the path, the lowest that was found with the gas whole, which may lie at another site", "energy_eV": -0.51, "lengths_Å": {"Cl112–H113": 1.3, "Cl112–Hf81": 3.0, "H113–O86": 2.02}, "stiff_vibrations_per_cm": [2692], "bonded_neighbours_Å": {"Hf81": "F111 1.91, O85 1.93, O57 1.95, O78 1.95, Cl112 3.00", "O86": "Si82 1.63, Si62 1.64", "Cl112": "H113 1.30, Hf81 3.00", "H113": "Cl112 1.30"}, "bader_charges_e": {"Hf81": 2.64, "O86": -1.61, "Cl112": -0.35, "H113": 0.37, "sum over the atoms from the gas": 0.02}, "gap_eV": {"r²SCAN+rVV10": 6.62, "HSE06-D3(BJ)": 7.66}, "dipole_e_Å": -0.05}, {"state": "the path's start", "is": "a minimum", "energy_eV": -0.37, "lengths_Å": {"Hf81–Cl112": 2.88, "O85–H113": 2.67, "Cl112–H113": 1.29, "Hf81–O85": 1.95}}, {"state": "the saddle", "is": "a saddle", "energy_eV": -0.28, "lengths_Å": {"Hf81–Cl112": 2.76, "O85–H113": 1.5, "Cl112–H113": 1.38, "Hf81–O85": 2.03}, "angles_deg": {"H113–Cl112–Hf81": 62, "O85–Hf81–Cl112": 68, "Cl112–H113–O85": 144, "Hf81–O85–H113": 86}, "stiff_vibrations_per_cm": [1817], "bonded_neighbours_Å": {"Hf81": "O57 1.92, O78 1.92, O85 2.03, F111 1.94, Cl112 2.76", "O85": "Si61 1.62, Hf81 2.03", "Cl112": "H113 1.38, Hf81 2.76", "H113": "Cl112 1.38"}, "bader_charges_e": {"Hf81": 2.64, "O85": -1.45, "Cl112": -0.47, "H113": 0.46, "sum over the atoms from the gas": -0.02}, "gap_eV": {"r²SCAN+rVV10": 6.5, "HSE06-D3(BJ)": 7.69}, "dipole_e_Å": -0.09}, {"state": "the path's end", "is": "a minimum", "energy_eV": -0.76, "lengths_Å": {"Hf81–Cl112": 2.45, "O85–H113": 0.98, "Cl112–H113": 2.14, "Hf81–O85": 2.24}, "stiff_vibrations_per_cm": [3391], "bonded_neighbours_Å": {"Hf81": "F111 1.92, O57 1.93, O78 1.94, O85 2.24, Cl112 2.45", "O85": "H113 0.98, Si61 1.66, Hf81 2.24", "Cl112": "Hf81 2.45", "H113": "O85 0.98"}, "bader_charges_e": {"Hf81": 2.62, "O85": -1.48, "Cl112": -0.68, "H113": 0.69, "sum over the atoms from the gas": 0.01}, "gap_eV": {"r²SCAN+rVV10": 6.44, "HSE06-D3(BJ)": 7.34}, "dipole_e_Å": -0.33}]}, "structures": {"about": "Positions in Å of the reacting groups and the atoms that hold them, with the vacuum along +z. The minima and saddles are r²SCAN+rVV10's. The slab is periodic in its plane, so two bonded atoms may be printed a cell apart.", "the path's start": "O57 5.13 10.91 11.75; Si61 7.41 14.17 11.88; O78 3.44 13.20 12.45; Hf81 4.94 12.22 13.15; O85 6.36 13.54 12.92; F111 3.98 11.56 14.72; Cl112 6.92 11.51 15.13; H113 7.90 11.98 14.44", "the saddle": "O57 5.14 10.88 11.73; Si61 7.45 14.15 11.84; O78 3.51 13.18 12.45; Hf81 4.94 12.13 13.17; O85 6.46 13.46 12.93; F111 3.88 11.34 14.59; Cl112 6.85 11.91 15.16; H113 7.06 12.84 14.16", "the path's end": "O57 5.22 10.93 11.75; Si61 7.51 14.16 11.79; O78 3.50 13.18 12.51; Hf81 4.82 12.00 13.30; O85 6.47 13.46 12.88; F111 3.61 10.85 14.26; Cl112 5.98 12.36 15.43; H113 6.80 13.48 13.81"}, "run_times": ["search for the lowest product with the learned potential PET-MAD and D3(BJ), 2 runs (113 atoms): 417 to 774 s each on 16 vCPUs (AMD EPYC, Intel Xeon).", "search for the step's paths with the learned potential PET-MAD and D3(BJ) (113 atoms): 2,007 s on 16 vCPUs (AMD EPYC).", "starts for a second search with the learned potential PET-MAD and D3(BJ) (113 atoms): 391 s on 8 vCPUs (AMD EPYC).", "searches for saddles and their ends with a learned potential, and not DFT (113 atoms): 49 s on one shared H100.", "single points on a second search's paths with the learned potential PET-MAD and D3(BJ) (113 atoms): 155 s on 4 vCPUs (AMD EPYC).", "first guesses at the step's saddles with the learned potential PET-MAD and D3(BJ) (113 atoms): 323 s on 16 vCPUs (Intel Xeon).", "relaxations with a learned potential, and not DFT (113 atoms): 84 s on one shared H100.", "checks of the proposed structures with the learned potential PET-MAD and D3(BJ) (113 atoms): 33 s on 8 vCPUs (Intel Xeon).", "search for adsorbed complexes with the learned potential PET-MAD and D3(BJ) (113 atoms): 1,016 s on 16 vCPUs (AMD EPYC).", "single points of a molecule or a capped cluster in HSE06-D3(BJ), ωB97M-V, r²SCAN+rVV10, in a triple-zeta basis, in PySCF, 5 runs (2 to 13 atoms): 6 to 152 s each on 8 vCPUs (AMD EPYC)."]}